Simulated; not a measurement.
{"formula": "GdPdSbO6", "space_group": "P312", "property": "refractive index and optical absorption", "method": {"name": "r²SCAN by independent particles, moved to HSE06's gap, without excitons, local fields, phonons or spin–orbit coupling", "program": "dft", "known_error": "We have no test on magnets, and in our tests on 54 other crystals with direct gaps over 1.2 eV, it missed the refractive index measured below the gap by 3% on average."}, "notes": ["In a magnet one shift for all transitions is crude, and those within an ion's own shell, which colour many such crystals, are missing. If p, d or f levels of Sb form a band edge, spin–orbit coupling mixes them, which can brighten a weak or forbidden transition, though not one that parity forbids. r²SCAN misplaces the f levels of Gd, so the transitions from or to them are unreliable.", "The onsets share the error of HSE06's gap. We have no test on such crystals, and in our tests on nine compounds of Pd, Pt or Ir without moments, none an oxide, fluoride or chloride, HSE06 missed the measured gap by 0.3 eV on average, either way.", "Coordinates of k are in the reciprocal axes of the conventional cell.", "The remaining notes are on the crystal's structure and ground state.", "The gap in r²SCAN is typically 20 to 30% too narrow, by our tests.", "r²SCAN can choose the wrong magnetic order, or give one to a crystal that really has none."], "caution": "The crystal's structure or ground state is in some doubt; see the notes after the results.", "values": {"refractive_index_at_long_wavelengths": 2.19, "electronic_permittivity": 4.81, "refractive_index_at_589_nm": 2.28, "refractive_index_at_589_nm_by_polarisation": {"across c": 2.34, "along c": 2.17}, "birefringence_at_long_wavelengths": 0.141, "birefringence_at_589_nm": 0.167, "abbe_number": 18, "onset_of_direct_absorption_at_1_per_μm_eV": 3.67, "onset_above_band_gap_eV": 0.2, "onset_of_direct_absorption_at_10_per_μm_eV": 3.96, "direct_absorption_at_589_nm_per_μm": 0, "efficiency_of_an_ideal_solar_cell_0.5_μm_thick_by_direct_absorption_percent": 0.6}, "structure": {"cell": {"a": 5.199, "c": 4.969}, "sites": [["Gd", "1a", 0, 0, 0], ["Pd", "1d", "1/3", "2/3", 0.5], ["Sb", "1f", "2/3", "1/3", 0.5], ["O", "6l", 0.3607, 0.0015, 0.28]], "relaxed_in": "r²SCAN", "starting_structure": "a guess, made by putting other elements into another crystal's structure, and relaxing or resizing it with learned potentials"}, "ground_state": {"method": "r²SCAN", "program": "dft", "energy_above_hull_meV_per_atom": 0, "magnetic_order": "ferromagnetic", "kind_of_order_is_decided_in_this_method": false}, "notes_on_the_results": {"notes": ["Every transition is moved up by 1.36 eV, which makes the least direct gap 3.58 eV, as in HSE06. The band gap in HSE06 is 3.47 eV, and without phonons nothing is absorbed between the two.", "The transition across r²SCAN's least direct gap, at a point near k = (0.33, 0.33, 0.06), is weak: its Kane energy 2|p|²/m is 0.01 eV, as a mean over polarisations (0.00 across c and 0.04 along c). The first transition at that point whose mean Kane energy is 1 eV or more lies 2.15 eV higher.", "The polarisations' onsets lie close together: their spread, from where one reaches 1 per μm to where all do, is 0.05 eV.", "Up to 11 eV, the mean ε₂, smoothed by 0.1 eV, has peaks of 6.2 at 5.1 eV, 6.4 at 6.4 eV and 3.1 at 9.1 eV.", "The remaining notes are on the crystal's structure and ground state.", "The magnetic order is undecided, since the lowest states are too close to rank with confidence."]}, "run_times": {"this_property": ["HSE06 single point with band energies (9 atoms, 80 k-points, bands at 7 k-points, spin-polarised): 34 s on 16 vCPUs (AMD EPYC).", "r²SCAN single point with independent-particle optics (9 atoms, 384 k-points, 91 bands, k·p interpolation between the k-points, spin-polarised): 2.2 min on 4 vCPUs (Intel Xeon).", "r²SCAN single point with independent-particle optics (9 atoms, 384 k-points, 1 k-point for the optics, 31 empty bands, spin-polarised): 3.7 min on 4 vCPUs (Intel Xeon).", "Together these used 33 vCPU-minutes."]}}